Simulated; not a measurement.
{"formula": "RbK2PbCl5", "space_group": "Immm", "property": "band gap", "method": {"name": "HSE06, without phonons or spin–orbit coupling, but for the values that name the coupling", "program": "dft", "known_error": "In our tests on ten halides of Tl or Pb, HSE06 without spin–orbit coupling missed the measured gap by 0.3 eV on average, either way."}, "notes": ["The change that spin–orbit coupling makes to the gap is from HSE06 made self-consistent with it.", "In our tests on five halides of Tl or Pb, HSE06's gap with the coupling was 0.4 to 1.0 eV narrower than the measured one.", "Coordinates of k are in the reciprocal axes of the conventional cell."], "structure": {"cell": {"a": 5.433, "b": 7.537, "c": 15.251}, "sites": [["Rb", "2a", 0, 0, 0], ["K", "4j", 0.5, 0, 0.2958], ["Pb", "2c", 0.5, 0.5, 0], ["Cl", "2d", 0.5, 0, 0.5], ["Cl", "8l", 0, 0.2544, 0.3621]], "relaxed_in": "r²SCAN+rVV10", "starting_structure": "a calculated one from the Alexandria database"}, "values": {"band_gap_eV": 3.98, "gap_type": "indirect", "valence_top_at": "zone-boundary point k = (0.5, 0.5, 0)", "conduction_bottom_at": "zone-boundary point k = (0.5, 0, 0.5)", "least_direct_gap_eV": 4.07, "least_direct_gap_at": "zone-boundary point k = (0.5, 0.5, 0)", "band_gap_with_spin_orbit_eV": 3.27, "least_direct_gap_with_spin_orbit_eV": 3.35}, "ground_state": {"method": "r²SCAN+rVV10", "program": "dft", "energy_above_hull_meV_per_atom": 99, "band_gap_eV": 3.54, "band_gap_with_spin_orbit_eV": 2.82, "magnetic_order": "none"}, "run_times": {"this_property": ["HSE06 single point with band energies, 2 runs (9 atoms, 16 k-points): 5 s (bands at 2 k-points) and 13 s (bands at 1 k-point) on 16 vCPUs.", "HSE06+SOC single point with band energies (9 atoms, 16 k-points, bands at 1 k-point): 60 s on 16 vCPUs (Intel Xeon).", "Together these used 21 vCPU-minutes."]}}